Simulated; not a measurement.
{"formula": "GdSn3", "space_group": "Pm-3m", "property": "Mössbauer parameters", "of": {"nucleus": "119Sn"}, "method": {"name": "r²SCAN", "program": "dft", "known_error": "In our tests its isomer shifts missed 27 measured ones by 0.12 mm/s on average, and its splittings were typically a quarter off, and too large for tin(II)."}, "notes": ["The parameters are for atoms at rest. Velocities are for the γ ray of 23.87 keV. The splitting has the sign of eQVzz, for the excited level's tabulated quadrupole moment Q of −132 mb (Stone, IAEA, INDC(NDS)-0833, 2021).", "The hyperfine field rests on the calculated magnetic order, leaves out its orbital and dipolar parts, and isn't given as a value. At Sb in Pd₂MnSb it was 15% too large (Phys. Rev. C 13, OSTI 7362589).", "The isomer shift is against CaSnO₃ or SnO₂, from the density at the nucleus by a straight line that is fitted to the measured shifts of 27 sites. How well it ranks similar crystals hasn't been tested.", "Spin–orbit coupling is left out, which can move the gradients at and beside Gd and Sn. In our tests it moved some heavy elements' by next to nothing, and Bi's in Bi₂Se₃ by over half.", "The gradients are those of the magnetic state, whose order, uneven filling of the orbitals or slight distortion can give a site a gradient or an asymmetry that the structure's symmetry forbids.", "The remaining notes are on the crystal's structure and ground state.", "r²SCAN puts grey tin, the reference for Sn, about 0.1 eV per atom too far below white tin, the metal (against the real difference in Mehl et al., arXiv:2010.07168). So a metal's formation energy can be about 0.1 eV too high for each Sn atom, as our fit to measured intermetallics also finds, with a wide scatter. That changes its energy above the hull only where elemental Sn is a competing phase.", "r²SCAN can choose the wrong magnetic order in a metal."], "structure": {"cell": {"a": 4.704}, "sites": [["Gd", "1a", 0, 0, 0], ["Sn", "3c", 0, 0.5, 0.5]], "relaxed_in": "r²SCAN", "starting_structure": "a measured one from the Crystallography Open Database"}, "values": {"sites": {"Sn": {"isomer_shift_mm_per_s": 2.47, "quadrupole_splitting_mm_per_s": -1.31, "Vzz_1e21_V_per_m2": 15.9, "asymmetry": 0.01, "Vzz_axis": "along ⟨100⟩", "contact_hyperfine_field_T": null}}}, "ground_state": {"method": "r²SCAN", "program": "dft", "energy_above_hull_meV_per_atom": 46, "magnetic_order": "antiferromagnetic"}, "notes_on_the_results": {"notes": ["At Sn the calculation gives a contact hyperfine field of size 0.0 to 15.8 T.", "By Löwdin's projections, Sn's valence shell holds 1.52 s and 2.54 p electrons, of which the p orbital along the axis of Vzz holds 0.72 electrons, and the two across it 0.91 each on average. These counts move charge from anions to cations, so they compare only between sites with like neighbours, and to about 0.03 electron. In our tests an imbalance of under 0.2 electron followed the gradient poorly. In a few test crystals an s electron was worth about +3.6 mm/s of shift, and a p electron −0.4."]}, "run_times": {"this_property": ["r²SCAN single point with electric field gradients, 2 runs (8 atoms, spin-polarised): 19 s (968 k-points) and 37 s (1,960 k-points) on 16 vCPUs (AMD EPYC).", "r²SCAN single point (8 atoms, 432 k-points, spin-polarised): 32 s on 4 vCPUs (AMD EPYC).", "Together these used 17 vCPU-minutes."]}}